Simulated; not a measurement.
{"formula": "BeIn2Br4", "space_group": "P2_1/m", "property": "refractive index and optical absorption", "method": {"name": "r²SCAN+rVV10 by independent particles, moved to HSE06's gap, without excitons, local fields, phonons or spin–orbit coupling", "program": "dft", "known_error": "In our tests on 54 crystals with direct gaps over 1.2 eV, it missed the refractive index measured below the gap by 3% on average, while Abbe numbers were about a quarter too high, and absorption near the edge was often only half the measured."}, "notes": ["The onsets share the error of HSE06's gap. In our tests on 31 oxides and halides of Zn, Cd, Ga, In, Ge, Sn or Sb, HSE06's gap was nearly always narrower than the measured one, by 0.55 eV on average.", "Coordinates of k are in the reciprocal axes of the conventional cell.", "The remaining notes are on the crystal's structure and ground state.", "The gap of a halide in r²SCAN+rVV10 is typically 25 to 35% too narrow, by our tests."], "values": {"refractive_index_at_long_wavelengths": 2.18, "electronic_permittivity": 4.74, "refractive_index_at_589_nm": 2.3, "refractive_index_at_589_nm_by_polarisation": {"along b": 2.27, "nearly perpendicular to the bc plane": 2.3, "at 5° from c": 2.32}, "birefringence_at_long_wavelengths": 0.045, "birefringence_at_589_nm": 0.048, "abbe_number": 13, "onset_of_direct_absorption_at_1_per_μm_eV": 3.33, "onset_above_band_gap_eV": 0.12, "onset_of_direct_absorption_at_10_per_μm_eV": 3.75, "direct_absorption_at_589_nm_per_μm": 0, "efficiency_of_an_ideal_solar_cell_0.5_μm_thick_by_direct_absorption_percent": 2.0}, "structure": {"cell": {"a": 6.686, "b": 7.037, "c": 9.366, "beta": 110.11}, "sites": [["Be", "2e", 0.1835, 0.25, 0.2757], ["In", "2e", 0.6989, 0.25, 0.9115], ["In", "2e", 0.7932, 0.25, 0.4662], ["Br", "2e", 0.3447, 0.25, 0.5245], ["Br", "2e", 0.4126, 0.25, 0.1571], ["Br", "4f", 0.0251, 0.5024, 0.7921]], "relaxed_in": "r²SCAN+rVV10", "starting_structure": "a guess, made by putting other elements into another crystal's structure, and relaxing or resizing it with learned potentials"}, "ground_state": {"method": "r²SCAN+rVV10", "program": "dft", "energy_above_hull_meV_per_atom": 0, "magnetic_order": "none"}, "notes_on_the_results": {"notes": ["Every transition is moved up by 0.44 eV, which makes the least direct gap 3.28 eV, as in HSE06. The band gap in HSE06 is 3.21 eV, and without phonons nothing is absorbed between the two.", "The transition across r²SCAN+rVV10's least direct gap, at a point near k = (0.5, 0.31, 0), is weak: its Kane energy 2|p|²/m is 0.45 eV, as a mean over polarisations. The first transition at that point whose mean Kane energy is 1 eV or more lies 0.50 eV higher.", "Some polarisation reaches 1 per μm at 3.30 eV, and at 3.47 eV all of them do, a spread of 0.16 eV. The first polarisation lies at 15° from a and the last at 51° from a, 66° apart.", "Up to 10 eV, the mean ε₂, smoothed by 0.1 eV, has a peak of 7.3 at 5.4 eV.", "The remaining notes are on the crystal's structure and ground state.", "The crystal's relaxation began in space group P2_1 with 14 atoms in the primitive cell, and ended within 0.03 Å of the higher symmetry of space group P2_1/m."]}, "run_times": {"this_property": ["HSE06 single point with band energies (14 atoms, 24 k-points, bands at 6 k-points): 27 s on 16 vCPUs (Intel Xeon).", "r²SCAN+rVV10 single point with independent-particle optics (14 atoms, 54 k-points, 129 bands, k·p interpolation between the k-points): 4.7 min on 4 vCPUs (Intel Xeon).", "r²SCAN+rVV10 single point with independent-particle optics (14 atoms, 54 k-points, 1 k-point for the optics, 31 empty bands): 2.6 min on 4 vCPUs (Intel Xeon).", "Together these used 37 vCPU-minutes."]}}